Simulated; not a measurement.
{"formula": "TlZrPS5", "space_group": "P-1", "property": "relaxed structure and formation energy", "method": {"name": "r²SCAN+rVV10", "program": "our DFT code"}, "notes": ["A learned potential took the relaxation's first steps, and DFT finished it. No distortion of lower symmetry was looked for, except any that an order of spins or orbitals brings, so the crystal may be unstable against one.", "The values with spin–orbit coupling rest on a further run, with no atom moved. All the others leave it out. In our tests on six compounds, our DFT code and VASP differed by 0.01 eV per atom on average in the coupling's effect on the formation energy.", "The hull is built from a list of measured and predicted phases of these elements, in the same method. Most of those were relaxed by a learned potential and then loosely by DFT, which in a few left the potential's cell as it was.", "In our tests the cohesive energies of 22 transition metals missed by 0.4 eV per atom on average, and a compound carries its elements' errors in proportion.", "Without spin–orbit coupling, which lowers free atoms of Tl, Pb, Bi and Po, the cohesive energy is too high.", "A label such as S1 counts that element's sites, in the structure's order.", "Our list of phases has no other structure of this formula, so none was compared.", "The gap in r²SCAN+rVV10 is typically 20 to 30% too narrow, by our tests."], "values": {"formation_energy_eV_per_atom": -0.942, "energy_above_hull_meV_per_atom": 0, "cohesive_energy_eV_per_atom": 4.35, "band_gap_eV": 1.87, "gap_is_direct": false, "least_direct_gap_eV": 2.01, "density_g_per_cm3": 4.01, "volume_Å3_per_atom": 25.23, "magnetic_order": "none", "formation_energy_with_spin_orbit_eV_per_atom": -0.921, "band_gap_with_spin_orbit_eV": 1.87, "least_direct_gap_with_spin_orbit_eV": 2.0, "dimensions_of_bonding": 3, "is_polar": false, "nearest_neighbours_Å": {"P–S": 1.98, "Zr–S": 2.43, "Tl–S": 3.2}, "neighbours": {"Tl": "7 S at 3.20 to 3.54 Å [1 more S at 3.90 Å]", "Zr": "6 S at 2.43 to 2.72 Å [ZrS₆ octahedron, uneven bonds, angles 77 to 102°]", "P": "4 S (1 at 1.98, 2 at 2.06 and 1 at 2.10 Å)", "S1": "1 P at 2.10 Å, 2 Zr at 2.72 Å and 1 Tl at 3.54 Å", "S2": "2 Zr at 2.43 and 2.44 Å (88° apart) and 1 Tl at 3.51 Å", "S3": "1 P at 1.98 Å and 3 Tl (1 at 3.21, 1 at 3.30 and 1 at 3.43 Å)", "S4 and S5": "1 P at 2.06 Å, 1 Zr at 2.57 to 2.58 Å (P–S–Zr 90 to 91°) and 1 Tl at 3.20 to 3.38 Å"}, "shortest_distances_of_other_pairs_Å": {"Zr–Zr": 3.4, "Tl–P": 3.79}, "lowest_mixture_of_other_formulas": [{"formula": "Tl3Zr2P5S18", "space_group": "Cc", "share_of_atoms": 0.5, "formation_energy_eV_per_atom": -0.689, "structure_is_by_analogy": true}, {"formula": "ZrS2", "space_group": "P-3m1", "share_of_atoms": 0.214, "formation_energy_eV_per_atom": -1.796, "structure_is_from": "the Materials Project"}, {"formula": "Tl4P2S6", "space_group": "Pbca", "share_of_atoms": 0.214, "formation_energy_eV_per_atom": -0.497, "structure_is_from": "the Materials Project"}, {"formula": "ZrS3", "space_group": "P2_1/m", "share_of_atoms": 0.071, "formation_energy_eV_per_atom": -1.439, "structure_is_from": "the Materials Project"}], "energy_above_that_mixture_meV_per_atom": -3}, "structure": {"cell": {"a": 6.229, "b": 7.42, "c": 9.224, "alpha": 106.86, "beta": 97.42, "gamma": 91.41}, "sites": [["Tl", "2i", 0.2284, 0.1944, 0.4494], ["Zr", "2i", 0.0065, 0.7725, 0.0034], ["P", "2i", 0.2259, 0.6004, 0.2778], ["S", "2i", 0.1032, 0.4371, 0.8159], ["S", "2i", 0.1816, 0.9564, 0.8665], ["S", "2i", 0.2667, 0.6722, 0.504], ["S", "2i", 0.3575, 0.799, 0.1928], ["S", "2i", 0.3515, 0.3474, 0.1775]], "relaxed_in": "r²SCAN+rVV10", "before_relaxation": {"source": "a guess, made by putting other elements into another crystal's structure, and relaxing or resizing it with learned potentials", "space_group": "P-1", "cell": {"a": 6.453, "b": 7.482, "c": 9.603, "alpha": 109.32, "beta": 98.66, "gamma": 91.34}, "sites": [["Tl", "2i", 0.2287, 0.2268, 0.4463], ["Zr", "2i", 0.0025, 0.7735, 0.0054], ["P", "2i", 0.2234, 0.6146, 0.2764], ["S", "2i", 0.0958, 0.43, 0.8213], ["S", "2i", 0.1751, 0.9463, 0.8727], ["S", "2i", 0.2661, 0.6917, 0.4974], ["S", "2i", 0.3446, 0.8109, 0.1967], ["S", "2i", 0.3467, 0.3607, 0.1768]]}}, "notes_on_the_results": {"notes": ["Through its 7 S, Tl shares edges with 2 Tl, 2 Zr and 2 P, and corners with 2 Tl, 2 Zr and 2 P. Through its 6 S, Zr shares edges with 2 Tl, 2 Zr and 2 P, and corners with 2 Tl. Through its 4 S, P shares edges with 2 Tl and 2 Zr, and corners with 2 Tl.", "The formation energy is relative to hcp Tl, ω-Zr (lower in r²SCAN+rVV10 than its usual form), black P (measured enthalpies usually start from red P or else from white P, which lies higher) and orthorhombic S₈.", "No moments survive from a start with parallel spins.", "The band gap is indirect, from a point near k = (0.43, −0.3, 0.17) to the zone-boundary point k = (0, 0, 0.5). The least direct gap lies at the zone-boundary point k = (0, 0, 0.5). Here k is in the reciprocal axes of the conventional cell."], "on_the_method": {"known_error": "On compounds with a large volume per atom in our tests, it missed measured formation enthalpies by 0.06 eV per atom and volumes by 1.7% on average. Its competing phases and elements may have used any of our builds. Put on one zero, their energies agreed within 0.13 meV per atom in nine of ten, but about one magnetic run in fifty ended in another state."}}, "run_times": {"relaxation_and_ground_state": ["The learned potential PET-MAD, first guess at the structure, which DFT may not use (16 atoms): 10 s on 4 vCPUs (Intel Xeon).", "Our DFT code, r²SCAN+rVV10 single point (16 atoms, 24 k-points, spin-polarised): 5 s on 16 vCPUs (AMD EPYC).", "Our DFT code, r²SCAN+rVV10 single point (16 atoms, 18 k-points): 4 s on 4 vCPUs (AMD EPYC).", "Our DFT code, r²SCAN+rVV10 relaxation, 2 runs (16 atoms): 11 s (24 k-points, 11 steps) and 21 s (112 k-points, 2 steps) on 16 vCPUs.", "Our DFT code, r²SCAN+rVV10 single point with band energies, 2 runs (16 atoms, 24 k-points): 7 s (bands at 105 k-points) and 8 s (bands at 44 k-points) on 16 vCPUs.", "Our DFT code, r²SCAN+rVV10+SOC single point with band energies (16 atoms, 18 k-points, bands at 13 k-points): 18 s on 16 vCPUs (Intel Xeon).", "Together these used 20 vCPU-minutes."]}}